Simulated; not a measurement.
{"formula": "Mo2CoB2", "space_group": "Immm", "property": "phonon-limited electrical resistivity", "method": {"name": "Harmonic phonons and their coupling to the electrons by linear response in r²SCAN, without spin–orbit coupling, and then the Boltzmann equation, whose result our own script scales to the converged plasma energy", "program": "dft", "known_error": "In our tests it gave 0.35 to 1.6 times the measured resistivities of 37 compounds, and typically 0.85 times."}, "notes": ["The mesh of phonons stands for a supercell 11 Å wide. The electrons' smearing of 0.4 eV, with which the phonons were calculated, can hide a weak charge-density wave. For the sums over the Fermi surface, the phonons and their coupling were interpolated onto a much denser mesh.", "The resistivity that is given without an axis is the inverse of the conductivity's mean over directions, the mean free path is a mean too, and the plasma energy a root mean square.", "In our tests on 20 superconductors, λ in r²SCAN was typically 1.5 times the value inferred from experiment."], "caution": "Some of these results are doubtful; see the notes after them.", "values": {"resistivity_300K_microohm_cm": 20, "resistivity_by_axis_300K_microohm_cm": {"a": 21, "b": 16, "c": 28}, "resistivity_rise_300K_percent_per_K": 0.43, "resistivity_77K_microohm_cm": 1.6, "resistivity_of_8nm_wire_along_best_of_three_axes_300K_microohm_cm": 25, "current_weighted_mean_free_path_300K_nm": 5.5, "drude_lifetime_300K_fs": 13, "electronic_thermal_conductivity_by_wiedemann_franz_300K_W_per_m_K": 36, "plasma_energy_eV": 4.2, "plasma_energy_by_axis_eV": {"a": 4.1, "b": 4.8, "c": 3.7}, "root_mean_square_fermi_speed_1e6_m_per_s": 0.36, "states_of_both_spins_at_fermi_level_per_eV_per_atom": 0.54, "electron_phonon_coupling_lambda": 0.35, "transport_electron_phonon_coupling": 0.39, "phonon_energy_below_which_half_of_the_transport_coupling_lies_meV": 27, "phonon_energy_below_which_half_of_the_resistivity_at_77K_lies_meV": 24}, "structure": {"cell": {"a": 3.154, "b": 4.538, "c": 7.08}, "sites": [["Mo", "4i", 0, 0, 0.2993], ["Co", "2b", 0, 0.5, 0.5], ["B", "4g", 0, 0.2943, 0]], "relaxed_in": "r²SCAN", "starting_structure": "a calculated one from the Materials Project"}, "ground_state": {"method": "r²SCAN", "program": "dft", "energy_above_hull_meV_per_atom": 0, "magnetic_order": "none"}, "notes_on_the_results": {"notes": ["In μΩ cm, the resistivity is 1207 times the transport coupling, λ_tr, over the square of the plasma energy in eV, times 0.85 for how fully 300 K excites the phonons, and times 0.92 for the rest: the current favours the states that scatter least, and the bands change within kT of the Fermi level. The rise with temperature and the value at 77 K are by Ziman's formula, which at 77 K lay 10 to 80% above the full Boltzmann equation in our tests.", "The wire is a square one along b, the best of three directions at right angles, whose walls scatter every electron diffusely. Wires in other directions may differ: in our two tests on cubic metals, they gave up to 7% more in NiAl, and about twice as much in ReO₃.", "The mean free path isn't scaled to the converged plasma energy, and its convergence with the mesh for the Fermi surface wasn't checked. With an eighth of the points on the mesh for the Fermi surface, the resistivity comes out within 1%, and the wire's differs by 11%. The full mesh's density of states is within 3% of the converged one. The phonons' own mesh wasn't refined."]}, "run_times": {"this_property": ["r²SCAN single point, 2 runs (5 atoms): 4 s (192 k-points) and 13 s (1,728 k-points) on 4 vCPUs (AMD EPYC).", "r²SCAN relaxation (5 atoms, 768 k-points, 4 steps): 13 s on 4 vCPUs (AMD EPYC).", "r²SCAN DFPT electron–phonon coupling with its ground state, Boltzmann resistivity and Eliashberg equations (5 atoms, 864 k-points, 32-point q-mesh, 16,384-point fine k- and q-mesh): 21 min on 60 vCPUs (AMD EPYC).", "Together these used 21 vCPU-hours."]}}